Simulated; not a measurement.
{"formula": "BaCa2Sb2", "space_group": "P-3m1", "property": "Seebeck coefficient against doping and temperature", "of": {"carriers": "electrons"}, "method": {"name": "Boltzmann equation at a constant relaxation time, on HSE06's bands with spin–orbit coupling, as our own script fitted them to its levels and r²SCAN's", "program": "The DFT code and BoltzTraP2 26.3.1", "known_error": "In our only tests with gaps over 1 eV in r²SCAN, on three oxides and TiCoSb, whose gaps reach 2.2 eV, it fell short of all 14 measured coefficients, typically by a third. Our checks add no k-points between the lines that a note describes, so a value can occasionally be off by several times what they show, above all where many bands cross near an edge, as in a supercell."}, "notes": ["Each mass is that of one parabolic band with as many electrons and the same conductivity or Seebeck coefficient.", "The values without an axis are for grains of all orientations side by side.", "While one sign of carrier conducts, the coefficient depends on how the relaxation time changes with energy, and not on its length. The second set of values has scattering in proportion to the density of states, which in doped crystals missed measurements by more, nearly always falling short, and sometimes had the wrong sign.", "The highest power factor is sought among the dopings of 10¹⁷ to 10²¹ per cm³ that give the coefficient the carriers' own sign, and leave the Fermi level within 0.5 eV of the gap.", "Doping only moves the Fermi level in the static crystal's bands, which is crude at 10²¹ per cm³. Phonon drag and polarons are left out, and whether the crystal can be so doped or so heated isn't calculated.", "The remaining notes are on the crystal's structure and ground state.", "The gap in r²SCAN+rVV10 is typically 20 to 30% too narrow, by our tests."], "values": {"net_doping_per_cm3": [1e+18, 1e+19, 1e+20, 1e+21], "seebeck_coefficient_microvolt_per_K": {"300 K": [-524, -328, -146, -37], "600 K": [-613, -415, -223, -71], "900 K": [-663, -465, -270, -99]}, "seebeck_coefficient_with_scattering_by_density_of_states_microvolt_per_K": {"300 K": [-479, -284, -110, -16], "600 K": [-565, -368, -178, -35], "900 K": [-613, -415, -221, -54]}, "seebeck_coefficient_by_axis_microvolt_per_K": {"a": {"300 K": [-524, -327, -146, -36], "600 K": [-612, -414, -222, -71], "900 K": [-662, -464, -269, -99]}, "c": {"300 K": [-526, -330, -149, -39], "600 K": [-618, -420, -228, -72], "900 K": [-667, -469, -274, -97]}}, "conductivity_over_relaxation_time_1e18_per_ohm_m_s": {"300 K": [0.053, 0.53, 5.2, 45], "600 K": [0.051, 0.51, 5.0, 43], "900 K": [0.048, 0.48, 4.7, 41]}, "conductivity_over_relaxation_time_by_axis_1e18_per_ohm_m_s": {"a": {"300 K": [0.065, 0.65, 6.3, 53], "600 K": [0.061, 0.61, 6.0, 51], "900 K": [0.057, 0.57, 5.6, 48]}, "c": {"300 K": [0.031, 0.31, 3.0, 28], "600 K": [0.03, 0.3, 3.0, 27], "900 K": [0.029, 0.29, 2.8, 25]}}, "undoped_seebeck_coefficient_microvolt_per_K": {"900 K": -559}, "undoped_seebeck_coefficient_with_scattering_by_density_of_states_microvolt_per_K": {"900 K": -573}, "undoped_seebeck_coefficient_by_axis_microvolt_per_K": {"a": {"900 K": -680}, "c": {"900 K": -210}}, "undoped_conductivity_over_relaxation_time_1e18_per_ohm_m_s": {"900 K": 0.00042}, "undoped_conductivity_over_relaxation_time_by_axis_1e18_per_ohm_m_s": {"a": {"900 K": 0.00046}, "c": {"900 K": 0.00032}}, "undoped_carriers_of_each_sign_per_cm3": {"900 K": 6600000000000000.0}, "fermi_level_above_the_conduction_band_bottom_eV": {"300 K": [-0.09, -0.03, 0.05, 0.26], "600 K": [-0.24, -0.12, 0.01, 0.25], "900 K": [-0.41, -0.23, -0.04, 0.24]}, "conductivity_mass_in_electron_masses": {"300 K": [0.53, 0.53, 0.54, 0.63], "600 K": [0.55, 0.55, 0.56, 0.65], "900 K": [0.59, 0.59, 0.6, 0.69]}, "seebeck_mass_in_electron_masses": {"300 K": [1.3, 1.3, 1.3, 1.2], "600 K": [1.3, 1.3, 1.3, 1.2], "900 K": [1.2, 1.2, 1.2, 1.2]}, "highest_power_factor_over_relaxation_time_1e10_W_per_m_K2_s": {"300 K": 11, "600 K": 29, "900 K": 47}, "doping_at_that_power_factor_per_cm3": {"300 K": 1e+20, "600 K": 3e+20, "900 K": 4e+20}, "seebeck_coefficient_at_that_power_factor_microvolt_per_K": {"300 K": -134, "600 K": -145, "900 K": -156}, "gap_of_these_bands_eV": 1.62}, "structure": {"cell": {"a": 5.167, "c": 8.324}, "sites": [["Ba", "1a", 0, 0, 0], ["Ca", "2d", "1/3", "2/3", 0.3628], ["Sb", "2d", "1/3", "2/3", 0.7496]], "relaxed_in": "r²SCAN+rVV10", "starting_structure": "a calculated one, made by putting other elements into a structure from the Materials Project or the Crystallography Open Database and relaxing it with the learned potential PET-OMat"}, "ground_state": {"method": "r²SCAN+rVV10", "program": "dft", "energy_above_hull_meV_per_atom": 0, "magnetic_order": "none"}, "notes_on_the_results": {"notes": ["The bands are r²SCAN's, corrected by a fit to HSE06's own levels at 50 k-points. Near the edges the fit misses a point that is left out of it by about 4 meV, on average.", "The bands have a gap of 1.62 eV, against a gap of 1.41 eV in r²SCAN with spin–orbit coupling.", "Within 0.3 eV of their bottom, the conduction bands have minima at M (3 valleys). Valleys with a barrier of under 15 meV between them count as one. Where two bands cross, the interpolation can make the crossing look like a valley.", "The sums count the calculated bands' states within 1.2 eV of the band edges, with BoltzTraP2's limit on the Fermi function's argument (fd._FD_XMAX) set to 60. For the second set, our script finds the mean squared velocity at each energy in bins of 0.005 meV, on up to eight randomly shifted k-meshes.", "BoltzTraP2 interpolated the bands from 519 k-points that symmetry leaves distinct, and misses further points near the edges by about 1 meV. The crystal's lattice planes lie up to 8.3 Å apart, so each k-point near a band edge was put on a line of 12 across the zone, at right angles to those planes. As a check, the sums were repeated with lines of half as many, and with a Fourier series that is smoother from one line to the next, each time with other random shifts. That changes the given tables of Seebeck coefficients and conductivities by 1% or less, with a coefficient's size taken as at least 86 μV/K and at most 500.", "The undoped values hang on the gap, and the coefficient above all on the assumption that electrons and holes have the same relaxation time. At 900 K they hold only for a perfect crystal, since a real one's defects can outnumber so few carriers. At 300 and 600 K so few carriers cross the gap that they aren't given."]}, "run_times": {"this_property": ["r²SCAN single point, 2 runs (5 atoms): 10 s (243 k-points) and 11 s (75 k-points) on 4 vCPUs (AMD EPYC).", "r²SCAN single point with band energies, 2 runs (5 atoms, 75 k-points): 8 s (bands at 11 k-points) and 12 s (bands at 64 k-points) on 4 vCPUs (AMD EPYC).", "r²SCAN+SOC single point with band energies, 4 runs (5 atoms, 75 k-points): from 9 s (bands at 41 k-points) to 28 s (bands at 125 k-points) on 16 vCPUs (AMD EPYC), summing to 58 s.", "r²SCAN+SOC single point with band energies, 2 runs (5 atoms, 75 k-points): 10 s (bands at 7 k-points) and 10 s (bands at 5 k-points) on 4 vCPUs (AMD EPYC).", "Gaussian-process model of a hybrid's correction to the bands, 3 runs: 1 s each on 4 vCPUs (Intel Xeon), summing to 3 s.", "HSE06+SOC single point with band energies, 2 runs (5 atoms, 36 k-points, light settings): 80 s (bands at 19 k-points) and 95 s (bands at 24 k-points) on 16 vCPUs (AMD EPYC).", "r²SCAN+SOC single point with band energies, 2 runs (5 atoms, 75 k-points): 49 s (bands at 167 k-points) and 92 s (bands at 168 k-points) on 16 vCPUs (Intel Xeon).", "BoltzTraP2, band interpolation and Boltzmann transport, 3 runs (5 atoms, 8 bands): from 11 s (519 irreducible k-points) to 12 s (384 irreducible k-points) on 4 vCPUs (Intel Xeon), summing to 35 s.", "BoltzTraP2, band interpolation and search for valleys (5 atoms, 8 bands, 190 irreducible k-points): 3 s on 4 vCPUs (Intel Xeon).", "Together these used 1.8 vCPU-hours."]}}